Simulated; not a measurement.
{"formula": "ScRh3", "space_group": "Pm-3m", "property": "relaxed structure and ground state", "method": {"name": "B3LYP", "program": "dft", "in_general": "The crystal is relaxed with density functional theory in a plane-wave PAW code, using B3LYP, a hybrid functional that was fitted to molecules, with a fifth of exact exchange, with spin. DFT starts from a learned potential's guess (PET-MAD or PET-OMat) where that lies near the starting structure, and from the starting structure too where the guess goes far. A few collinear magnetic orders are tried wherever a moment survives, and the relaxation keeps the starting symmetry unless such an order lowers it. All this is at 0 K, for perfectly ordered crystals, without zero-point energy, spin–orbit coupling, a Hubbard U or long-range dispersion forces. Here r²SCAN relaxes each crystal first and searches its magnetic orders. B3LYP then relaxes it again on a coarser k-mesh, and its energy is corrected to the usual mesh by the change that r²SCAN shows between the two. In HSE06, where we tested it, that leaves an error of about 2 meV per atom in an insulator, and up to 20 in a metal. Where both functionals give a crystal no moments and a gap of over 0.15 eV, and r²SCAN shows that the coarser mesh displaces its structure, that is corrected in the same way."}, "notes": ["B3LYP began from r²SCAN's result, and ran on a coarser k-mesh. Its energy is corrected to the usual mesh by the change that r²SCAN shows between the two, which in a metal leaves it uncertain by 5 to 20 meV per atom."], "structure": {"cell": {"a": 3.94}, "sites": [["Sc", "1a", 0, 0, 0], ["Rh", "3c", 0, 0.5, 0.5]], "relaxed_in": "B3LYP", "starting_structure": "a measured one from the Crystallography Open Database", "before_relaxation": {"space_group": "Pm-3m", "cell": {"a": 3.9}, "sites": [["Sc", "1a", 0, 0, 0], ["Rh", "3c", 0, 0.5, 0.5]]}}, "values": {"volume_Å3_per_atom": 15.29, "density_g_per_cm3": 9.6, "formation_energy_eV_per_atom": -0.836, "band_gap_eV": 0.0, "magnetic_order": "none"}, "measured": ["Measured at an unlisted temperature: a = 3.900 Å (Dwight et al., Acta Crystallographica 14, 75, 1961; COD 2310176). The relaxed volume is 3.1% larger."], "notes_on_the_results": {"notes": ["Relaxed ScRh₃: space group Pm-3m, 4 atoms in the primitive cell, 15.29 Å³ per atom, 9.60 g/cm³", "Neighbours: Sc has 12 Rh at 2.79 Å [cuboctahedron]. Rh has 4 Sc at 2.79 Å and 8 Rh at 2.79 Å [cuboctahedron]. The shortest Sc–Sc distance is 3.94 Å.", "Formation energy: −0.836 eV per atom, from hcp Sc (space group P6_3/mmc, ferromagnetic in the lowest state that our search found in B3LYP, unlike the real metal) and fcc Rh (space group Fm-3m).", "Magnetism: no moments. No lower state with moments came from a search in r²SCAN, or from a start with high spins in B3LYP.", "r²SCAN had relaxed the crystal to 14.78 Å³ per atom.", "Band gap (B3LYP): none, so it is a metal."]}, "run_times": {"this_calculation": ["r²SCAN single point, 18 runs: from 6 s (4 atoms, 9×9×9 k-mesh, light settings) to 58 s (8 atoms, 432 k-points, spin-polarised, light settings) on 4 vCPUs (Intel Xeon), summing to 4.6 min.", "r²SCAN relaxation, 2 runs (4 atoms): 9 s (686 k-points, 5 steps) and 29 s (3,456 k-points, 4 steps) on 4 vCPUs (Intel Xeon).", "B3LYP single point, 3 runs (4 atoms, 500 k-points): from 23 s to 63 s (spin-polarised) on 16 vCPUs (AMD EPYC), summing to 2.1 min.", "B3LYP relaxation (4 atoms, 500 k-points, 5 steps): 4.9 min on 16 vCPUs (Intel Xeon).", "Together these used 2.2 vCPU-hours."]}}